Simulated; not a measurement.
{"formula": "TiPd3Zn", "space_group": "C2/c", "property": "relaxed structure and formation energy", "method": {"name": "r²SCAN", "program": "dft", "known_error": "On alloys and other crystals with few anions or none in our tests, it missed measured formation enthalpies by 0.05 eV per atom and volumes by 1.5% on average. Its competing phases and elements may have used any of our builds. Put on one zero, their energies agreed within 0.13 meV per atom in nine of ten, but about one magnetic run in fifty ended in another state."}, "notes": ["A learned potential took the relaxation's first steps, and DFT finished it. No distortion of lower symmetry was looked for, except any that an order of spins or orbitals brings, so the crystal may be unstable against one.", "The hull is built from a list of measured and predicted phases of these elements, in the same method. Most of those were relaxed by a learned potential and then loosely by DFT, which in a few left the potential's cell as it was.", "In our tests the cohesive energies of 22 transition metals missed by 0.4 eV per atom on average, and a compound carries its elements' errors in proportion.", "The states at the Fermi level are averaged over about 0.1 eV.", "A label such as Pd1 counts that element's sites, in the structure's order.", "The formation energy is relative to ω-Ti (lower in r²SCAN than its usual form), fcc Pd (ferromagnetic in r²SCAN, unlike the real metal; the moments lower that metal by about 10 meV per Pd atom) and hcp Zn.", "Our list of phases has no other structure of this formula, so none was compared."], "values": {"formation_energy_eV_per_atom": -0.589, "energy_above_hull_meV_per_atom": 47, "cohesive_energy_eV_per_atom": 4.28, "band_gap_eV": 0.0, "states_at_fermi_level_per_eV_per_atom": 0.45, "unenhanced_sommerfeld_coefficient_mJ_per_K2_per_mol_of_atoms": 1.07, "density_g_per_cm3": 9.8, "volume_Å3_per_atom": 14.65, "magnetic_order": "none", "dimensions_of_bonding": 3, "is_polar": false, "nearest_neighbours_Å": {"Pd–Zn": 2.62, "Ti–Pd": 2.62}, "neighbours": {"Ti": "9 Pd at 2.62 to 2.92 Å and 3 Zn (2 at 2.84 and 1 at 2.99 Å) [cuboctahedron]", "Pd1": "3 Zn (2 at 2.62 and 1 at 2.91 Å), 2 Ti at 2.63 Å and 7 Pd at 2.77 to 2.84 Å [cuboctahedron]", "Pd2": "4 Zn (2 at 2.73 and 2 at 2.74 Å), 4 Ti at 2.73 Å and 4 Pd (1 at 2.77, 1 at 2.79 and 2 at 2.84 Å) [cuboctahedron]", "Pd3": "3 Ti (2 at 2.62 and 1 at 2.92 Å), 2 Zn at 2.63 Å and 7 Pd at 2.79 to 2.84 Å [cuboctahedron]", "Zn": "9 Pd at 2.62 to 2.91 Å and 3 Ti (2 at 2.84 and 1 at 2.99 Å) [cuboctahedron]"}, "lowest_mixture_of_other_formulas": [{"formula": "TiPd3", "space_group": "P6_3/mmc", "share_of_atoms": 0.4, "formation_energy_eV_per_atom": -0.658, "structure_is_from": "the Materials Project"}, {"formula": "TiPd2Zn", "space_group": "I4/mmm", "share_of_atoms": 0.4, "formation_energy_eV_per_atom": -0.634, "structure_is_from": "Alexandria"}, {"formula": "PdZn", "space_group": "P4/mmm", "share_of_atoms": 0.2, "formation_energy_eV_per_atom": -0.596, "structure_is_from": "the Materials Project"}], "energy_above_that_mixture_meV_per_atom": 47}, "structure": {"cell": {"a": 4.577, "b": 14.386, "c": 4.569, "beta": 103.05}, "sites": [["Ti", "4e", 0, 0.1461, 0.25], ["Pd", "4e", 0, 0.5565, 0.25], ["Pd", "4e", 0, 0.7494, 0.25], ["Pd", "4e", 0, 0.9435, 0.25], ["Zn", "4e", 0, 0.354, 0.25]], "relaxed_in": "r²SCAN", "before_relaxation": {"source": "a calculated one from the Alexandria database", "space_group": "C2/c", "cell": {"a": 4.634, "b": 14.457, "c": 4.623, "beta": 103.66}, "sites": [["Ti", "4e", 0, 0.1458, 0.25], ["Pd", "4e", 0, 0.5565, 0.25], ["Pd", "4e", 0, 0.7494, 0.25], ["Pd", "4e", 0, 0.9439, 0.25], ["Zn", "4e", 0, 0.3537, 0.25]]}}, "notes_on_the_results": {"notes": ["No lower state came from starting with parallel or opposed spins."]}, "run_times": {"relaxation_and_ground_state": ["The learned potential PET-MAD, first guess at the structure, which DFT may not use (10 atoms): 21 s on 4 vCPUs (Intel Xeon).", "r²SCAN single point, 2 runs (10 atoms): 15 s (240 k-points, light settings) and 20 s (60 k-points, spin-polarised) on 4 vCPUs (Intel Xeon).", "r²SCAN single point, 9 runs: from 9 s (10 atoms, 240 k-points, spin-polarised, light settings) to 44 s (20 atoms, 120 k-points, spin-polarised, light settings) on 16 vCPUs (Intel Xeon), summing to 3.8 min.", "r²SCAN relaxation (10 atoms, 256 k-points, 6 steps): 16 s on 16 vCPUs (Intel Xeon).", "r²SCAN single point with band energies (10 atoms, 336 k-points, bands at 481 k-points): 39 s on 16 vCPUs (Intel Xeon).", "Together these used 78 vCPU-minutes."]}}